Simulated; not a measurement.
{"formula": "SrCo2(PO4)2", "space_group": "P-1", "property": "dielectric response", "method": {"name": "r²SCAN+U (U = 2.3 eV on Co) finite displacements for the vibrations and the Born charges, by forces and Berry phases, and HSE06 perturbation theory for the electronic permittivity, at 0 K, in its magnetic order", "program": "dft", "known_error": "In our tests of this method on magnetic insulators in which HSE06 gave a value, most of them with a U, the electronic permittivity was typically 5% from the measured one (12 crystals, whose mean errors reached 10%), and the static one typically 7% (15, many measured at room temperature, whose mean errors reached 21%)."}, "notes": ["Perturbation theory here doesn't take r²SCAN with spin, so the electronic permittivity is HSE06's, on the same structure.", "The indices and the reflectance, at normal incidence, hold well below the gap and above the vibrations, and the polarisability is by Clausius and Mossotti's relation. A single permittivity is a mean over directions, and the single index and the reflectance follow from the mean electronic permittivity. The principal indices are listed lowest first, and the birefringence is their spread.", "Tensors have x along a and y in the plane of a and b, and a Born tensor is that of the atom at its site's listed position, with a row for each direction of the field. An element's sites are numbered in the structure's order.", "The listed frequencies are harmonic, at Γ and transverse, with each degenerate set given once. Stability away from Γ wasn't calculated.", "The remaining notes are on the crystal's structure and ground state.", "In our tests on oxides, the gap in r²SCAN with a U missed measured ones by 0.5 eV on average, and was about as often too wide as too narrow.", "r²SCAN+U can choose the wrong magnetic order, or give one to a crystal that really has none."], "values": {"static_permittivity": 6.65, "electronic_permittivity": 2.7, "ionic_permittivity": 3.95, "refractive_index": 1.64, "principal_refractive_indices": [1.624, 1.645, 1.664], "birefringence": 0.04, "reflectance_below_the_gap": 0.059, "electronic_polarisability_Å3_per_formula_unit": 15.3, "static_permittivity_tensor": [[6.89, -0.6, 0.37], [-0.6, 6.34, 0.15], [0.37, 0.15, 6.73]], "electronic_permittivity_tensor": [[2.73, -0.05, 0], [-0.05, 2.7, -0.04], [0, -0.04, 2.68]], "born_charges_e": [{"site": "Sr", "mean": 2.58, "tensor": [[2.5, 0.06, -0.01], [0.13, 2.51, -0.04], [-0.06, -0.13, 2.72]]}, {"site": "Co1", "mean": 2.16, "tensor": [[2.15, 0.01, -0.1], [-0.31, 2.2, -0.16], [0.01, 0.08, 2.12]]}, {"site": "Co2", "mean": 2.12, "tensor": [[2.22, -0.11, -0.09], [-0.3, 2.15, -0.19], [0.01, -0.17, 1.99]]}, {"site": "P1", "mean": 3.49, "tensor": [[3.74, -0.43, 0.19], [0.28, 3.59, -0.16], [-0.07, -0.37, 3.15]]}, {"site": "P2", "mean": 3.49, "tensor": [[3.52, -0.28, 0.15], [0.19, 3.32, 0.4], [-0.03, 0.11, 3.63]]}, {"site": "O1", "mean": -1.75, "tensor": [[-2.42, -0.38, 0], [-0.43, -1.41, 0.25], [-0.09, 0.28, -1.41]]}, {"site": "O2", "mean": -1.75, "tensor": [[-1.26, 0.11, 0.17], [-0.11, -2.79, 0.15], [0.23, 0.21, -1.18]]}, {"site": "O3", "mean": -1.74, "tensor": [[-1.56, 0.3, 0.2], [0.2, -1.72, -0.41], [0.24, -0.32, -1.93]]}, {"site": "O4", "mean": -1.72, "tensor": [[-1.64, 0.45, -0.25], [0.41, -1.22, 0.18], [-0.3, 0.15, -2.32]]}, {"site": "O5", "mean": -1.66, "tensor": [[-1.66, -0.21, 0.27], [-0.26, -1.43, 0.37], [0.37, 0.5, -1.9]]}, {"site": "O6", "mean": -1.71, "tensor": [[-2.66, -0.29, 0.02], [-0.43, -1.32, 0.31], [0.08, 0.34, -1.17]]}, {"site": "O7", "mean": -1.78, "tensor": [[-1.0, 0.12, -0.21], [0.12, -1.83, -0.63], [-0.16, -0.55, -2.49]]}, {"site": "O8", "mean": -1.73, "tensor": [[-1.93, 0.67, -0.33], [0.49, -2.06, -0.06], [-0.25, -0.14, -1.21]]}], "infrared_active_frequencies_cm-1": [80, 109, 122, 129, 139, 148, 155, 167, 179, 181, 211, 237, 256, 264, 314, 333, 344, 351, 383, 400, 480, 522, 553, 568, 594, 599, 620, 655, 913, 949, 973, 993, 1008, 1063, 1068, 1157], "permittivity_that_each_adds": [0.21, 0.11, 0.32, 0.18, 0.12, 0.07, 0.15, 0.09, 0.17, 0.39, 0.35, 0.17, 0.37, 0.03, 0.03, 0.14, 0.04, 0.16, 0.01, 0.02, 0.02, 0.04, 0.04, 0.02, 0.06, 0.03, 0.07, 0.03, 0.09, 0.03, 0.04, 0.06, 0.11, 0.06, 0.1, 0.02], "other_optical_frequencies_cm-1": [68, 80, 88, 99, 111, 118, 134, 139, 143, 144, 168, 178, 195, 235, 240, 257, 266, 310, 329, 346, 360, 385, 408, 483, 525, 539, 567, 597, 606, 628, 648, 944, 964, 990, 1004, 1009, 1070, 1085, 1134], "highest_polar_longitudinal_frequency_cm-1": 1186}, "structure": {"cell": {"a": 5.02, "b": 8.661, "c": 9.294, "alpha": 114.27, "beta": 102.92, "gamma": 92.97}, "sites": [["Sr", "2i", 0.225, 0.2336, 0.0531], ["Co", "2i", 0.1592, 0.4174, 0.706], ["Co", "2i", 0.3845, 0.1082, 0.4145], ["P", "2i", 0.106, 0.7805, 0.6894], ["P", "2i", 0.3066, 0.7081, 0.187], ["O", "2i", 0.0088, 0.3347, 0.8414], ["O", "2i", 0.0092, 0.6196, 0.7066], ["O", "2i", 0.0267, 0.9355, 0.8186], ["O", "2i", 0.0695, 0.2313, 0.4783], ["O", "2i", 0.3553, 0.7538, 0.0535], ["O", "2i", 0.4165, 0.7958, 0.6992], ["O", "2i", 0.423, 0.8662, 0.3588], ["O", "2i", 0.4406, 0.5568, 0.2007]], "relaxed_in": "r²SCAN+U (U = 2.3 eV on Co)", "starting_structure": "a calculated one from the Materials Project"}, "ground_state": {"method": "r²SCAN+U", "program": "dft", "energy_above_hull_meV_per_atom": 0, "magnetic_order": "ferrimagnetic"}, "notes_on_the_results": {"notes": ["Of the 3.95 that the ions add to the mean permittivity, 0.39 comes from the vibration at 181 cm⁻¹ (kinetic energy 64% Sr, 19% O and 12% Co), 0.37 from that at 256 cm⁻¹ (44% O, 41% Co and 14% P) and 0.35 from that at 211 cm⁻¹ (48% Co and 44% O). The lowest vibration that adds 0.1 or more is at 80 cm⁻¹ (50% Co and 40% O), and adds 0.21. The polar vibrations' mean frequency, weighted by what each adds and taken over inverse squares, is 173 cm⁻¹.", "The lowest optical vibration's kinetic energy is 35% O, 28% Co, 21% Sr and 16% P, and the highest one's 57% O and 43% P.", "The structure's symmetry forbids piezoelectricity.", "For comparison, the crystal was relaxed again and calculated wholly in PBEsol, with a U of 3.32 eV on Co. Its volume there is 0.7% smaller. That gives a mean electronic permittivity of 3.06 and a static one of 7.28, with the lowest vibration at 68 cm⁻¹. That relaxation, and any run in PBEsol with phonons or Berry phases, count in this record's times, but not in its values.", "The remaining notes are on the crystal's structure and ground state.", "Its opposed Co moments are equal, as in an antiferromagnet, and it counts as ferrimagnetic only because no symmetry relates their sites."]}, "run_times": {"this_property": ["r²SCAN+U finite-difference Γ-point phonons with their ground state (26 atoms, 36 k-points, spin-polarised): 2.0 h on 16 vCPUs (AMD EPYC).", "r²SCAN+U single point with Berry-phase polarisation, 79 runs (26 atoms, 45 k-points, spin-polarised): 2.1 to 4.0 min each on 16 vCPUs (AMD EPYC), summing to 3.7 h.", "HSE06 single point (26 atoms, 12 k-points, spin-polarised): 5.2 min on 16 vCPUs (AMD EPYC).", "HSE06 DFPT permittivity and Born charges with their ground state (26 atoms, 12 k-points, spin-polarised): 24 min on 32 vCPUs (AMD EPYC).", "PBEsol+U single point, 3 runs (26 atoms, spin-polarised): from 13 s (36 k-points) to 40 s (128 k-points) on 16 vCPUs (AMD EPYC), summing to 66 s.", "PBEsol+U search for the lowest filling of the orbitals (26 atoms, 12 k-points, spin-polarised, light settings): 1.8 min on 4 vCPUs (AMD EPYC).", "PBEsol+U relaxation (26 atoms, 36 k-points, spin-polarised, 6 steps): 46 s on 16 vCPUs (AMD EPYC).", "PBEsol+U single point with band energies, 2 runs (26 atoms, 128 k-points, spin-polarised): 41 s (bands at 45 k-points) and 63 s (bands at 152 k-points) on 16 vCPUs (AMD EPYC).", "PBEsol+U DFPT Γ-point phonons, permittivity and Born charges with their ground state (26 atoms, 36 k-points, spin-polarised): 53 min on 16 vCPUs (AMD EPYC).", "Together these used 122 vCPU-hours."]}}